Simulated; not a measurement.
{"formula": "GdAgS2", "space_group": "P4_12_12", "property": "altermagnetism and spin splitting", "method": {"name": "r²SCAN", "program": "dft", "known_error": "Its classing of a given order agreed with a second analysis for all 137 antiferromagnets in our tests, and r²SCAN overstated the largest splitting by 40% in the one metal that we set against photoemission (Yang et al., arXiv:2405.12575)."}, "notes": ["These values belong to the calculated collinear order, which may well not be the real one, and another order would have others.", "The remaining notes are on the crystal's structure and ground state.", "The gap in r²SCAN is typically 20 to 30% too narrow, by our tests.", "r²SCAN can choose the wrong magnetic order, or give one to a crystal that really has none."], "caution": "The crystal's structure or ground state is in some doubt; see the notes after the results.", "structure": {"cell": {"a": 7.705, "c": 12.563}, "sites": [["Ag", "8b", 0.0188, 0.2614, 0.1891], ["Gd", "8b", 0.0012, 0.2502, 0.6275], ["S", "8b", 0.0227, 0.2275, 0.8489], ["S", "8b", 0.0287, 0.2782, 0.4065]], "relaxed_in": "r²SCAN", "starting_structure": "a calculated one from the Open Quantum Materials Database"}, "values": {"is_altermagnet": true, "largest_spin_moment_within_a_sphere_μB": 6.96, "wave_type": "d", "mean_splitting_in_the_top_1_eV_of_filled_states_eV": 0.008, "mean_splitting_in_the_bottom_1_eV_of_empty_states_eV": 0.005, "largest_splitting_in_those_filled_states_eV": 0.057, "is_clearly_below_other_sorts_of_order": false, "best_other_order_less_best_altermagnet_meV_per_magnetic_atom": 0.0}, "ground_state": {"method": "r²SCAN", "program": "dft", "energy_above_hull_meV_per_atom": 0, "magnetic_order": "antiferromagnetic"}, "notes_on_the_results": {"notes": ["In the calculated order, spins are parallel out to 4.12 Å, and opposed in all of the Gd–Gd pairs at 4.16 Å and in none at 4.20 Å. The real crystal's pattern can be another.", "It is an altermagnet, of d-wave type. No translation or inversion takes one spin's atoms to the other's, but a fourfold screw rotation does. So the two spins' bands are split, with a sign that changes across two surfaces through Γ. Of the orders that were searched, the best that isn't an altermagnet lies 0.7 meV per Gd higher. That compares the best order of each sort on the structure and k-points of the search's rougher runs, and so leaves out what each gains by relaxing. An order that alternates from cell to cell is no altermagnet. For each of the 5 distinct ways to double the cell, the one that is most like this order was also run, with no atom moved from this order's own relaxed structure. The lowest of those, which alternates across the (001) planes, lies within 0.5 meV per Gd of it, which is too close to rank. The energy that is given for the best other order counts the lowest of the doubled cells too.", "The splittings leave out spin–orbit coupling, and are between each band and the same band of the other spin at its k-point. A mean splitting is over a mesh of 251 k-points that is skewed to keep off the planes where symmetry allows no splitting. The largest splitting found in the top 1 eV of the filled states is 0.057 eV, between −1.04 and −0.98 eV from the valence top, at a point near k = (0.31, 0.23, 0.02). Bands are paired in order of energy, which understates a splitting where they cross. Here k is in the reciprocal axes of the conventional cell.", "The remaining notes are on the crystal's structure and ground state.", "The crystal's relaxation began in space group P2_12_12_1 with 32 atoms in the primitive cell, and ended within 0.03 Å of the higher symmetry of space group P4_12_12.", "Only estimates put some other structures of this formula higher, so one may still be lower. They rest on stored DFT results in the DFT code's r²SCAN+rVV10, shifted by a fit to the scale of the DFT code's r²SCAN. Only the shift depends on structures that a learned potential relaxed."]}, "run_times": {"this_property": ["r²SCAN single point with band energies (32 atoms, 75 k-points, bands at 125 k-points, spin-polarised): 4.4 min on 16 vCPUs (AMD EPYC).", "r²SCAN single point, 6 runs (spin-polarised): from 37 s (32 atoms, 32 k-points) to 2.0 min (64 atoms, 16 k-points) on 16 vCPUs (AMD EPYC), summing to 9.0 min.", "Together these used 3.6 vCPU-hours."]}}